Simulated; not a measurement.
{"formula": "MnCo3", "space_group": "Immm", "property": "magnetocrystalline anisotropy and orbital moments", "method": {"name": "r²SCAN with spin–orbit coupling, in the projected form, by second variation, summed by tetrahedra", "program": "dft", "known_error": "On 20 ferromagnetic metals in our tests, given their measured structures and orders, it had the measured easy direction for 16 and the anisotropy constant within a factor of two for 10, but another order can reverse its sign. r²SCAN has no unique form for spins that can tilt. On 60 random magnets with small cells, in the DFT code but with smearing, older PAW data and coarser k-meshes, the spin–orbit part in its multicollinear form, which we trust less, differed from the projected form's by a median of 21%, and had the other sign for 6. In the projected form, second variation came within 10% of self-consistent runs for 56 of the 58 of those that had both."}, "notes": ["These values belong to the calculated collinear order, which may well not be the real one, and another order would have others.", "Spin–orbit coupling is added to the collinear state by second variation. In r²SCAN the spin moments within atomic spheres are Mn 3.39, Co1 1.97, Co2 2.07 μB. The magnetic atoms are taken to be those of Mn, Co1 and Co2.", "The anisotropy field is 2K/M, the magnetic hardness is √(K/μ₀M²), and the bound on the energy product is for a coercivity as large as that field.", "The anisotropy is for 0 K, and includes the dipolar energy. We haven't tested the orbital moments against measurements.", "An element's sites are numbered as they come in the structure.", "The remaining notes are on the crystal's structure and ground state.", "r²SCAN can give a metal moments that are too large, or that the real one lacks, and can choose the wrong order."], "values": {"anisotropy_constant_MJ_per_m3": 0.32, "anisotropy_energy_meV_per_magnetic_atom": 0.023, "easy_axis": "a", "hard_axis": "c", "direction_is_clear_of_the_k_point_error": true, "anisotropy_field_T": 0.35, "magnetic_hardness_parameter": 0.28, "bound_on_the_energy_product_kJ_per_m3": 547, "spin_magnetisation_T": 2.31, "orbital_moments_μB": {"spins along a": {"Mn": 0.02, "Co1": 0.068, "Co2": 0.073}, "spins along b": {"Mn": 0.016, "Co1": 0.073, "Co2": 0.07}}}, "measured": ["Measured on Co0.75Mn0.25 (alloy, Fm-3m): saturation moment per atom 0.5 μB (magnetisation)."], "structure": {"cell": {"a": 2.836, "b": 4.03, "c": 8.083}, "sites": [["Mn", "2a", 0, 0, 0], ["Co", "2c", 0.5, 0.5, 0], ["Co", "4j", 0.5, 0, 0.2572]], "relaxed_in": "r²SCAN", "starting_structure": "a calculated one from the Alexandria database"}, "ground_state": {"method": "r²SCAN", "program": "dft", "energy_above_hull_meV_per_atom": 0, "magnetic_order": "ferromagnetic"}, "notes_on_the_results": {"notes": ["The easiest direction is a. Spins along b cost 0.0232 meV per magnetic atom more, and along c, the hardest, 0.0314. The barrier between the first two is K = 0.323 MJ/m³, to within about 0.021 from the k-points and how they are summed.", "In meV per magnetic atom, the energy along b less that along a is made of +0.0220 from spin–orbit coupling in second variation with smearing, −0.0001 from removing the smearing and +0.0014 from the dipolar fields between the atoms (without a sample's shape). Half the change in each element's spin–orbit energy is Mn +0.0125, Co +0.0096. That splits what two elements cause together equally between them, and would add up to the first part if second order were exact.", "Orbital moments are means over a site's atoms, projected on orthogonalised (Löwdin) atomic orbitals, in second variation, and positive where parallel to the atom's spin.", "The dipolar part is summed over the spin density of the run without spin–orbit coupling. It leaves out each atom's field on itself, taking an atom to be all the points that lie nearest to it. With touching spheres as the atoms, it would be +0.0016 meV per magnetic atom, in place of +0.0014.", "In its projected form, r²SCAN sees the spin density only along the direction that is being tested, so a tilt of the spins away from that direction has no exchange field.", "The finest k-mesh has 8,192 points. The directions' energies are summed on it by tetrahedra, which have no smearing but converge more slowly with the k-mesh. The density, the spin and orbital moments and the elements' shares have a Gaussian smearing of 0.1 eV. The PAW data and the cutoff, of 561 eV, are the defaults of the DFT code."]}, "run_times": {"this_property": ["r²SCAN single point (4 atoms, 1,024 k-points, spin-polarised): 37 s on 4 vCPUs (Intel Xeon).", "NumPy and SciPy, dipolar sum over the spin density: 2 s on 4 vCPUs (Intel Xeon).", "r²SCAN single point with force-theorem magnetic anisotropy, continued from the converged state (4 atoms, 1,024 k-points, 8,192-point k-mesh for the non-self-consistent bands, spin-polarised): 4.8 min on 4 vCPUs (Intel Xeon).", "Together these used 22 vCPU-minutes."]}}